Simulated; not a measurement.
{"formula": "Mn3Sb4(N2H4)2(OH)2S8", "space_group": "P-1", "property": "a calculation that gave no result", "of": {"calculation": "the electrons' response", "settings": {"functional": "hse06"}}, "method": {"name": "the electrons' response in HSE06, for the crystal as relaxed in r²SCAN+rVV10", "program": "dft"}, "notes": ["The remaining notes are on the crystal's structure and ground state.", "Without a U, the gap in r²SCAN+rVV10 of a compound with moments on an open d shell can be several times too narrow.", "r²SCAN+rVV10 can choose the wrong magnetic order, or give one to a crystal that really has none."], "structure": {"cell": {"a": 6.058, "b": 6.287, "c": 12.287, "alpha": 80.98, "beta": 90.21, "gamma": 82.8}, "sites": [["Mn", "1a", 0, 0, 0], ["Mn", "2i", 0.0584, 0.4711, 0.1297], ["Sb", "2i", 0.1604, 0.2267, 0.4603], ["Sb", "2i", 0.3616, 0.7349, 0.3012], ["O", "2i", 0.1343, 0.2992, 0.9957], ["N", "2i", 0.1995, 0.9309, 0.8525], ["N", "2i", 0.2423, 0.7044, 0.8408], ["H", "2i", 0.1139, 0.0085, 0.7827], ["H", "2i", 0.3142, 0.6947, 0.7661], ["H", "2i", 0.2916, 0.2787, 0.9777], ["H", "2i", 0.3476, 0.9939, 0.8523], ["H", "2i", 0.3606, 0.6325, 0.899], ["S", "2i", 0.0094, 0.3798, 0.6865], ["S", "2i", 0.2325, 0.8236, 0.5526], ["S", "2i", 0.2702, 0.1354, 0.2717], ["S", "2i", 0.3565, 0.7327, 0.1016]], "relaxed_in": "r²SCAN+rVV10", "starting_structure": "a calculated one from the Materials Cloud three-dimensional crystals database, as copied in the data set Massive Atomic Diversity"}, "ground_state": {"method": "r²SCAN+rVV10", "program": "dft", "energy_above_hull_meV_per_atom": 72, "magnetic_order": "antiferromagnetic"}, "notes_on_the_results": {"notes": ["It was stopped before it finished."]}, "run_times": {"this_calculation": ["HSE06 single point (62 atoms, 12 k-points, spin-polarised): 2.5 min on 16 vCPUs (AMD EPYC).", "HSE06 DFPT permittivity and Born charges with their ground state, unfinished (62 atoms, 12 k-points, spin-polarised): 20 h on 32 vCPUs (Intel Xeon).", "Together these used 641 vCPU-hours."]}}